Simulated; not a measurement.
{"formula": "TiTa8W2", "space_group": "C2/m", "property": "relaxed structure and formation energy", "method": {"name": "r²SCAN", "program": "dft", "known_error": "On alloys and other crystals with few anions or none in our tests, it missed measured formation enthalpies by 0.05 eV per atom and volumes by 1.5% on average. Its competing phases and elements may have used any of our builds. Put on one zero, their energies agreed within 0.13 meV per atom in nine of ten, but about one magnetic run in fifty ended in another state."}, "notes": ["A learned potential took the relaxation's first steps, and DFT finished it. No distortion of lower symmetry was looked for, except any that an order of spins or orbitals brings, so the crystal may be unstable against one.", "The values with spin–orbit coupling rest on a further run, with no atom moved and the spins started along c. All the others leave it out.", "The hull is built from a list of measured and predicted phases of these elements, in the same method. Most of those were relaxed by a learned potential and then loosely by DFT, which in a few left the potential's cell as it was.", "In our tests the cohesive energies of 22 transition metals missed by 0.4 eV per atom on average, and a compound carries its elements' errors in proportion.", "The states at the Fermi level are averaged over about 0.1 eV.", "A label such as Ta1 counts that element's sites, in the structure's order.", "The formation energy is relative to ω-Ti (lower in r²SCAN than its usual form), bcc Ta and bcc W.", "Our list of phases has no other structure of this formula, so none was compared."], "caution": "Some of these results are doubtful; see the notes after them.", "structure": {"cell": {"a": 13.545, "b": 4.616, "c": 7.106, "beta": 119.85}, "sites": [["Ti", "2a", 0, 0, 0], ["Ta", "4i", 0.0955, 0, 0.458], ["Ta", "4i", 0.1828, 0, 0.9215], ["Ta", "4i", 0.3591, 0, 0.8064], ["Ta", "4i", 0.452, 0, 0.2688], ["W", "4i", 0.2726, 0, 0.361]], "relaxed_in": "r²SCAN", "before_relaxation": {"source": "a calculated one from the Alexandria database", "space_group": "C2/m", "cell": {"a": 13.61, "b": 4.627, "c": 7.111, "beta": 119.49}, "sites": [["Ti", "2a", 0, 0, 0], ["Ta", "4i", 0.0951, 0, 0.4579], ["Ta", "4i", 0.1824, 0, 0.9206], ["Ta", "4i", 0.3596, 0, 0.8075], ["Ta", "4i", 0.4524, 0, 0.269], ["W", "4i", 0.2727, 0, 0.3612]]}}, "values": {"formation_energy_eV_per_atom": -0.025, "energy_above_hull_meV_per_atom": 23, "cohesive_energy_eV_per_atom": 7.69, "band_gap_eV": 0.0, "states_at_fermi_level_per_eV_per_atom": 1.03, "unenhanced_sommerfeld_coefficient_mJ_per_K2_per_mol_of_atoms": 2.43, "density_g_per_cm3": 16.06, "volume_Å3_per_atom": 17.51, "magnetic_order": "antiferromagnetic", "kind_of_order_is_decided_in_this_method": false, "net_moment_μB_per_formula_unit": 0.0, "formation_energy_with_spin_orbit_eV_per_atom": -0.025, "band_gap_with_spin_orbit_eV": 0.0, "states_at_fermi_level_with_spin_orbit_per_eV_per_atom": 1.04, "dimensions_of_bonding": 3, "is_polar": false, "nearest_neighbours_Å": {"Ta–W": 2.73, "Ti–Ta": 2.8}, "neighbours": {"Ti": "12 Ta (8 at 2.80 to 2.87 and 4 at 3.26 Å) and 2 W at 3.28 Å", "Ta1": "3 W at 2.81 Å, 1 Ti at 2.84 Å and 10 Ta at 2.88 to 3.37 Å", "Ta2": "3 W (1 at 2.73 and 2 at 3.31 Å), 1 Ti at 2.80 Å and 10 Ta at 2.80 to 3.37 Å", "Ta3": "3 W (1 at 2.77 and 2 at 2.80 Å), 9 Ta at 2.86 to 3.42 Å and 2 Ti at 2.87 Å", "Ta4": "2 W at 2.81 and 3.33 Å, 10 Ta (7 at 2.83 to 2.88 and 3 at 3.23 to 3.28 Å) and 2 Ti at 3.26 Å", "W": "11 Ta (8 at 2.73 to 2.81 and 3 at 3.31 to 3.33 Å), 1 Ti at 3.28 Å and 2 W at 3.29 Å"}, "lowest_mixture_of_other_formulas": [{"formula": "Ta3W", "space_group": "Immm", "share_of_atoms": 0.727, "formation_energy_eV_per_atom": -0.064, "structure_is_from": "Alexandria"}, {"formula": "Ta", "space_group": "P-42_1m", "share_of_atoms": 0.182, "formation_energy_eV_per_atom": -0.01, "lies_below_the_elements_reference": true, "structure_is_from": "the Materials Project"}, {"formula": "Ti", "share_of_atoms": 0.091}], "energy_above_that_mixture_meV_per_atom": 23}, "notes_on_the_results": {"notes": ["The relaxed crystal is itself among the listed phases, one from Alexandria.", "The magnetic order is undecided, since the lowest states are too close to rank with confidence. Only some starts reach its moments, and DFT often gives such a metal moments that the real one lacks, so this one's may not be real."]}, "run_times": {"relaxation_and_ground_state": ["The learned potential PET-MAD, first guess at the structure, which DFT may not use (11 atoms): 13 s on 4 vCPUs (AMD EPYC).", "r²SCAN single point, 7 runs (11 atoms): from 12 s (192 k-points, light settings) to 21 s (48 k-points, spin-polarised) on 4 vCPUs (AMD EPYC), summing to 1.9 min.", "r²SCAN single point, 22 runs: from 10 s (11 atoms, 200 k-points, spin-polarised, light settings) to 68 s (11 atoms, 576 k-points, spin-polarised) on 16 vCPUs (AMD EPYC), summing to 10 min.", "r²SCAN relaxation, 5 runs (11 atoms): from 21 s (192 k-points, spin-polarised, 2 steps) to 37 s (192 k-points, spin-polarised, 6 steps) on 16 vCPUs (AMD EPYC), summing to 2.3 min.", "r²SCAN single point with band energies (22 atoms, 288 k-points, bands at 168 k-points, spin-polarised): 2.2 min on 16 vCPUs (AMD EPYC).", "r²SCAN single point with density of states (22 atoms, 54 k-points, 432-point k-mesh for the density of states, spin-polarised): 55 s on 16 vCPUs (AMD EPYC).", "r²SCAN+SOC single point with density of states (22 atoms, 54 k-points, 432-point k-mesh for the density of states): 3.6 min on 16 vCPUs (AMD EPYC).", "Together these used 5.2 vCPU-hours."]}}